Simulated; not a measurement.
{"formula": "LaPd4S2", "space_group": "P4_2/mnm", "property": "Bader charges", "method": {"name": "r²SCAN, with Bader's analysis of the density", "program": "our DFT code", "known_error": "In our tests on over 100 crystals, our DFT code's and VASP's mean charges of an element differed by 0.01 e in the median, and by about 0.3 e at most, in perchlorates, where our DFT code's match a calculation with all the electrons."}, "notes": ["A Bader charge is not an oxidation state: in a salt it's usually smaller, and in an alloy it also counts how the atoms share the space.", "Our own script averages the atoms' charges, and gives any maximum of the density on a bond between two like atoms of a non-metal or metalloid to those atoms.", "Electrons between the atoms, as in an electride, count as an atom's unless the density has a maximum there."], "values": {"mean_charges_e": {"La": 1.72, "Pd": -0.05, "S": -0.76}, "mean_basin_volumes_Å3": {"La": 20.6, "Pd": 16.2, "S": 17.1}}, "structure": {"cell": {"a": 7.782, "c": 3.948}, "sites": [["La", "2a", 0, 0, 0], ["Pd", "8i", 0.1475, 0.607, 0], ["S", "4f", 0.2861, 0.2861, 0]], "relaxed_in": "r²SCAN", "starting_structure": "a calculated one from the Alexandria database"}, "ground_state": {"method": "r²SCAN", "program": "our DFT code", "energy_above_hull_meV_per_atom": 130, "magnetic_order": "none"}, "run_times": {"this_property": ["Our DFT code, r²SCAN single point with Bader charges (14 atoms, 400 k-points): 32 s on 4 vCPUs (AMD EPYC)."]}}